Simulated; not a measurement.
{"formula": "CaLa2MnO6", "space_group": "R-3", "property": "band gap", "method": {"name": "HSE06, without phonons or spin–orbit coupling", "program": "dft", "known_error": "In our tests on 44 magnetic insulators of 3d metals, HSE06 missed the measured gap, mostly an edge of absorption, by 0.7 eV on average, and was usually too wide."}, "notes": ["Whether the gap is direct is judged in the zone of the magnetic cell, which is twice as large as the crystal's primitive cell and folds its bands.", "Excitations within a partly filled d shell can absorb light far below this gap.", "The remaining notes are on the crystal's structure and ground state.", "r²SCAN+U can choose the wrong magnetic order, or give one to a crystal that really has none."], "structure": {"cell": {"a": 5.783, "c": 13.513}, "sites": [["Ca", "3a", 0, 0, 0], ["La", "6c", 0, 0, 0.2577], ["Mn", "3b", 0, 0, 0.5], ["O", "18f", 0.0385, 0.4309, 0.2478]], "relaxed_in": "r²SCAN+U (U = 1.7 eV on Mn)", "starting_structure": "a calculated one from the Materials Project"}, "values": {"band_gap_eV": 4.22, "gap_type": "indirect", "least_direct_gap_eV": 4.27, "sizes_of_the_largest_moments_within_atomic_spheres_μB": {"Mn": 2.63}}, "ground_state": {"method": "r²SCAN+U", "program": "dft", "energy_above_hull_meV_per_atom": 13, "band_gap_eV": 3.06, "magnetic_order": "antiferromagnetic"}, "notes_on_the_results": {"notes": ["The remaining notes are on the crystal's structure and ground state.", "The crystal lies 13 meV per atom above another structure of this formula, one from our own calculations in space group P2_1/c."]}, "run_times": {"this_property": ["HSE06 single point with band energies (20 atoms, 24 k-points, bands at 7 k-points, spin-polarised): 48 s on 16 vCPUs (AMD EPYC)."]}}